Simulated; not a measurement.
{"formula": "C10H14O4", "space_group": "C2", "property": "refractive index and optical absorption", "method": {"name": "r²SCAN+rVV10 by independent particles, moved to HSE06's gap, without excitons, local fields, phonons or spin–orbit coupling", "program": "dft", "known_error": "In our tests on three crystals of molecules or rare-gas atoms the refractive index was 6 to 9% too high, partly because their relaxed cells are denser than the measured ones."}, "notes": ["The onsets rest on HSE06's gap, which is too narrow in such crystals, and leave out excitons, which lower a real edge and so take back much of that error, or reverse it. In our two tests, that gap lay 0.3 and 0.4 eV above the measured edge of absorption.", "Coordinates of k are in the reciprocal axes of the conventional cell.", "The remaining notes are on the crystal's structure and ground state.", "In a crystal of molecules, the gap in r²SCAN+rVV10 was typically 35 to 45% narrower than by G₀W₀ in our tests."], "values": {"refractive_index_at_long_wavelengths": 1.6, "electronic_permittivity": 2.55, "refractive_index_at_589_nm": 1.61, "refractive_index_at_589_nm_by_polarisation": {"along b": 1.59, "at 38° from a": 1.6, "at 41° from c": 1.63}, "birefringence_at_long_wavelengths": 0.032, "birefringence_at_589_nm": 0.033, "abbe_number": 79, "onset_of_direct_absorption_at_1_per_μm_eV": 7.72, "onset_above_band_gap_eV": 0.14, "onset_of_direct_absorption_at_10_per_μm_eV": 8.53, "direct_absorption_at_589_nm_per_μm": 0, "efficiency_of_an_ideal_solar_cell_0.5_μm_thick_by_direct_absorption_percent": 0.0}, "structure": {"cell": {"a": 10.268, "b": 5.731, "c": 14.888, "beta": 93.41}, "sites": [["C", "4c", -0.0017, 0, 0.2449], ["C", "4c", 0.0061, 0.0003, 0.6518], ["C", "4c", 0.0114, 0.7425, 0.3761], ["C", "4c", 0.0306, 0.7461, 0.7792], ["C", "4c", 0.0877, 0.2025, 0.9021], ["C", "4c", 0.1115, 0.136, 0.8043], ["C", "4c", 0.1106, 0.1206, 0.3973], ["C", "4c", 0.1646, 0.0198, 0.9574], ["C", "4c", 0.2096, 0.9241, 0.4056], ["C", "4c", 0.2245, 0.9576, 0.8147], ["H", "4c", 0.0157, 0.2069, 0.0853], ["H", "4c", 0.0159, 0.6765, 0.1621], ["H", "4c", 0.0618, 0.672, 0.5814], ["H", "4c", 0.0948, 0.0521, 0.2249], ["H", "4c", 0.0996, 0.0677, 0.6318], ["H", "4c", 0.0861, 0.1773, 0.4643], ["H", "4c", 0.1079, 0.8596, 0.9665], ["H", "4c", 0.1279, 0.3753, 0.9172], ["H", "4c", 0.1383, 0.289, 0.7663], ["H", "4c", 0.1445, 0.2722, 0.3612], ["H", "4c", 0.2026, 0.0818, 0.0229], ["H", "4c", 0.1936, 0.483, 0.2275], ["H", "4c", 0.2182, 0.4446, 0.5385], ["H", "4c", 0.2412, 0.4011, 0.6573], ["O", "4c", 0.0101, 0.6081, 0.2946], ["O", "4c", 0.1329, 0.7208, 0.4238], ["O", "4c", 0.1696, 0.7331, 0.794], ["O", "4c", 0.2262, 0.4686, 0.0954]], "relaxed_in": "r²SCAN+rVV10", "starting_structure": "a measured one from the Crystallography Open Database"}, "ground_state": {"method": "r²SCAN+rVV10", "program": "dft", "energy_above_hull_meV_per_atom": 200, "magnetic_order": "none"}, "notes_on_the_results": {"notes": ["Every transition is moved up by 1.31 eV, which makes the least direct gap 7.58 eV, as in HSE06. That is also its band gap.", "The transition across r²SCAN+rVV10's least direct gap, at the zone-boundary point k = (0, 0, 0.5), is weak: its Kane energy 2|p|²/m is 0.03 eV, as a mean over polarisations. The first transition at that point whose mean Kane energy is 1 eV or more lies 2.67 eV higher.", "Some polarisation reaches 1 per μm at 7.66 eV, and at 7.97 eV all of them do, a spread of 0.31 eV. The first polarisation lies at 14° from c and the last along a, 78° apart.", "The remaining notes are on the crystal's structure and ground state.", "Its volume ends 7% smaller than in the measured structure from which it began. The calculation leaves out thermal and zero-point expansion.", "Another structure of this formula, in space group Pbcn, made of separate C₁₀H₁₄O₄ molecules whose atoms are bonded differently, lies 41 meV per atom below the crystal."]}, "run_times": {"this_property": ["HSE06 single point with band energies (56 atoms, 15 k-points, bands at 6 k-points): 32 s on 16 vCPUs (AMD EPYC).", "r²SCAN+rVV10 single point with independent-particle optics (56 atoms, 50 k-points, 203 bands, k·p interpolation between the k-points): 39 s on 16 vCPUs (AMD EPYC).", "r²SCAN+rVV10 single point with independent-particle optics (56 atoms, 50 k-points, 1 k-point for the optics, 89 empty bands): 32 s on 16 vCPUs (AMD EPYC).", "Together these used 27 vCPU-minutes."]}}